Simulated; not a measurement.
{"formula": "ZrSeS", "space_group": "P3m1", "property": "orbital make-up of the electronic states", "method": {"name": "r²SCAN+rVV10, with Löwdin's projections of the states", "program": "our DFT code", "known_error": "In our tests on 61 crystals, our DFT code and VASP agreed within 0.05 eV on a centre and 1 point on a share nine times in ten, but another choice of orbitals often changes a share by 10 to 60% of itself, and typically moves a centre by 0.1 eV, or by 0.3 for an early metal's d and 0.7 for a metal's p."}, "notes": ["Our DFT code projects the states on free atoms' orbitals, made orthogonal by Löwdin's method, and our own script averages over energy, so counts and shares are approximate.", "A shell's centre is the mean energy of the middle 80% of its filled states, over all its element's atoms, and its marks are the means around their 10% and 90% points. Its count includes its share of the bonds, so a formally empty shell has one too.", "Energies are from the valence-band top, and states are counted down to −17 eV. A shell may have gaps between its marks, so its centre is a mean and needn't be a level. Weight in a distant band can pull a mark far out, and the centre too.", "The shares of the highest filled and the lowest empty state are means over any states that are degenerate with them. Those within 0.3 eV can differ, since a flatter band nearby can outweigh that state.", "The rest of the states lies in shells that aren't named, such as most elements' outer s, or in no orbital, as between the atoms. Most metals' empty p shells aren't projected on, so their neighbours' counts and shares take in part of that weight.", "These states are calculated without spin–orbit coupling, which would split Se 4p."], "caution": "The crystal's structure or ground state is in some doubt; see the notes after the results.", "structure": {"cell": {"a": 3.731, "c": 6.029}, "sites": [["Zr", "1a", 0, 0, 0], ["Se", "1b", "1/3", "2/3", 0.2686], ["S", "1c", "2/3", "1/3", 0.7697]], "relaxed_in": "r²SCAN+rVV10", "starting_structure": "a calculated one from the Materials Project"}, "values": {"filled_shells": {"Zr 4d": {"electrons_per_atom": 2.6, "centre_eV": null, "lower_mark_eV": null, "upper_mark_eV": -1.4}, "Se 4p": {"electrons_per_atom": 4.5, "centre_eV": -2.14, "lower_mark_eV": -3.9, "upper_mark_eV": -0.8}, "S 3p": {"electrons_per_atom": 4.6, "centre_eV": -2.82, "lower_mark_eV": -4.2, "upper_mark_eV": -1.1}}, "shares_within_0.3_eV_of_the_valence_band_top_percent": {"Se 4p": 58, "S 3p": 34, "Zr 4d": 5, "the rest": 2}, "shares_within_0.3_eV_of_the_conduction_band_bottom_percent": {"Zr 4d": 75, "S 3p": 12, "Se 4p": 7, "the rest": 6}, "shares_of_the_highest_filled_state_percent": {"Se 4p": 62, "S 3p": 34, "Zr 4d": 2, "the rest": 2}, "shares_of_the_lowest_empty_state_percent": {"Zr 4d": 78, "S 3p": 13, "Se 4p": 4, "the rest": 5}}, "ground_state": {"method": "r²SCAN+rVV10", "program": "our DFT code", "energy_above_hull_meV_per_atom": 0, "magnetic_order": "none"}, "notes_on_the_results": {"notes": ["Part of Zr 4d lies far down, among the s bands, which pull its lower mark down to −9.6 eV, and can pull its centre too, which comes out at −3.31 eV, so neither is given as a value.", "The remaining notes are on the crystal's structure and ground state.", "At its size, the gap in r²SCAN+rVV10 is typically 20 to 40% too narrow, by our tests, and can be under half the real one."]}, "run_times": {"this_property": ["Our DFT code, r²SCAN+rVV10 single point with density of states (3 atoms, 405 k-points, 2,601-point k-mesh for the density of states): 42 s on 4 vCPUs (Intel Xeon)."]}}